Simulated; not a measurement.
{"formula": "CuB4O7", "space_group": "Cmcm", "property": "surface energy and band edges", "of": {"face": "(0 1 0)", "termination": "O, with 2 B (out of B2O4) at 0.72 Å, Cu at 1.32 Å, 4 O (out of B2O4) at 1.56 Å and 2 O at 2.60 Å beneath it as cut"}, "method": {"name": "r²SCAN on a slab, with HSE06 for the band edges that are marked so", "program": "dft", "known_error": "Magnets with a gap are untested, and on ten faces of other crystals ionisation energies were on average 0.8 eV too low in r²SCAN and 0.4 eV off in HSE06, and up to 1.7 and 1.1 too low."}, "notes": ["The slab was started in the crystal's magnetic order, and no other was tried at the face.", "The band edges are the crystal's own, and leave out the face's states in the gap.", "The moments are sizes, for each element's outermost atoms, however deep those lie. Each is within a sphere whose radius is about 0.4 of its atom's shortest bond, so a change in that bond at the face changes the value by that alone.", "The cut isn't flat, but goes round some atoms.", "The cut breaks 7.3 B–O (1.57 Å) and 7.3 Cu–O (2.30 Å) bonds per nm², for the two new faces together.", "The slab's atoms weren't shaken in DFT, so any distortion that orders the orbitals at the face may have been missed. In our tests with a U on six faces whose ions have a choice of orbitals, shaking lowered two surface energies, by 12 and 23%.", "The slab is bare and stoichiometric. A learned potential (PET-OMat) chose its cut and starting positions, from which r²SCAN relaxed it, with its middle held. A reconstruction may have been missed.", "The remaining notes are on the crystal's structure and ground state.", "r²SCAN can choose the wrong magnetic order, or give one to a crystal that really has none."], "caution": "The crystal's structure or ground state is in some doubt; see the notes after the results.", "structure": {"cell": {"a": 10.8, "b": 6.477, "c": 5.107}, "sites": [["Cu", "4c", 0, 0.2207, 0.25], ["B", "8e", 0.2031, 0, 0], ["B", "8g", 0.1138, 0.6869, 0.25], ["O", "4c", 0, 0.576, 0.25], ["O", "8g", 0.2205, 0.5226, 0.25], ["O", "16h", 0.1269, 0.1833, 0.5202]], "relaxed_in": "r²SCAN", "starting_structure": "a calculated one from the Materials Project", "slab": {"atoms": 288, "thickness_A": 19.4, "surface_cell": {"a": 10.21, "b": 11.95, "gamma": 64.7}}}, "values": {"surface_energy_J_per_m2": 0.64, "ionisation_energy_eV": 6.54, "electron_affinity_eV": 4.65, "ionisation_energy_hse06_eV": 7.66, "electron_affinity_hse06_eV": 3.29, "gap_at_face_eV": 0.64, "empty_surface_states_below_conduction_bottom_eV": 1.25, "tensile_surface_stress_averaged_over_directions_N_per_m": 0.8, "outer_atoms_move_out_from_slab_middle_A": {"O": -0.07}, "moment_within_spheres_of_topmost_atoms_μB": {"Cu": 0.69}, "their_moment_within_spheres_in_the_crystal_μB": {"Cu": 0.72}}, "ground_state": {"method": "r²SCAN", "program": "dft", "energy_above_hull_meV_per_atom": 25, "magnetic_order": "antiferromagnetic"}, "notes_on_the_results": {"notes": ["The remaining notes are on the crystal's structure and ground state.", "Without a U, the gap in r²SCAN of a compound with moments on an open d shell can be several times too narrow."]}, "run_times": {"this_property": ["The learned potential PET-OMat, first guess at the structure, which DFT may not use (48 atoms): 9 s on 4 vCPUs (Intel Xeon).", "The learned potential PET-OMat, screening and relaxations of candidate slabs, 5 runs: from 11 s (at most 96 atoms) to 14 min (at most 200 atoms, 4 faces) on 16 vCPUs, summing to 27 min.", "r²SCAN relaxation in a fixed cell, 6 runs (spin-polarised, cell with vacuum): from 40 s (96 atoms, 4 k-points, 6 steps) to 4.2 min (192 atoms, 4 k-points, 6 steps) on 16 vCPUs (AMD EPYC), summing to 12 min.", "r²SCAN single point, 12 runs (spin-polarised): from 19 s (48 atoms, 45 k-points) to 4.1 min (288 atoms, 9 k-points, cell with vacuum) on 16 vCPUs (AMD EPYC), summing to 14 min.", "r²SCAN single point with band energies, 4 runs (spin-polarised): from 12 s (48 atoms, 24 k-points, bands at 1 k-point) to 8.4 min (288 atoms, 9 k-points, bands at 14 k-points, cell with vacuum) on 16 vCPUs (AMD EPYC), summing to 15 min.", "HSE06 single point with band energies, 2 runs (48 atoms, 24 k-points, spin-polarised): 2.1 min (bands at 5 k-points) and 3.5 min (bands at 2 k-points) on 16 vCPUs.", "HSE06 single point, unfinished, 2 runs (96 atoms, 4 k-points, spin-polarised, cell with vacuum): 6.0 h each on 16 vCPUs (AMD EPYC).", "HSE06 single point (192 atoms, 4 k-points, spin-polarised, cell with vacuum): 7.2 h on 32 vCPUs (Intel Xeon).", "Together these used 441 vCPU-hours.", "These runs were for 3 cuts of its faces together."]}}